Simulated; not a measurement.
{"formula": "Li2MnSnBr6", "space_group": "R3", "property": "effective masses", "method": {"name": "r²SCAN+U+rVV10 without spin–orbit coupling or phonons, as the bare bands' conductivity masses, averaged over each edge's carriers at 300 K", "program": "The DFT code and BoltzTraP2 26.3.1", "known_error": "We have no test on magnets, whose masses depend strongly on the functional and the U."}, "notes": ["A carrier's mass is the harmonic mean over directions.", "The distance to the next band is the least at one k-point, among the states within 0.1 eV of the edge.", "The masses are averaged over magnetic domains.", "Spin–orbit coupling on its heavy atoms can change the masses markedly.", "The moments are held in their order, which a real crystal may have lost at 300 K. Another order, even of nearly the same energy, can halve or double a heavy mass.", "These masses can depend strongly on the U, and with the same U two codes differed by a quarter in one of our tests. Real carriers in such a crystal may hop as small polarons, which are left out.", "The remaining notes are on the crystal's structure and ground state.", "In our tests on five chlorides and bromides, the gap in r²SCAN with a U was up to 1.5 eV too narrow.", "With spin–orbit coupling a gap in r²SCAN+U+rVV10 is usually too narrow, so it needn't be nearer the real one than the gap without.", "r²SCAN+U+rVV10 can choose the wrong magnetic order, or give one to a crystal that really has none."], "values": {"electron_mass_mₑ": 2.9, "electron_masses_by_direction_mₑ": {"in the ab plane": 2.9, "along c": 2.9}, "electron_density_of_states_mass_mₑ": 6.3, "effective_density_of_conduction_states_at_300_K_per_cm3": 4e+20, "distance_to_the_next_conduction_band_of_its_spin_eV": 0.06, "hole_mass_mₑ": 1.8, "hole_masses_by_direction_mₑ": {"in the ab plane": 1.5, "along c": 3.0}, "hole_density_of_states_mass_mₑ": 1.8, "effective_density_of_valence_states_at_300_K_per_cm3": 6.2e+19, "distance_to_the_next_valence_band_of_its_spin_eV": 0.11}, "structure": {"cell": {"a": 6.914, "c": 19.048}, "sites": [["Li", "3a", 0, 0, 0], ["Li", "3a", 0, 0, 0.4943], ["Mn", "3a", 0, 0, 0.6858], ["Sn", "3a", 0, 0, 0.191], ["Br", "9b", 0.0019, 0.3382, 0.7548], ["Br", "9b", 0.0139, 0.631, 0.2611]], "relaxed_in": "r²SCAN+U+rVV10 (U = 1.7 eV on Mn)", "starting_structure": "a calculated one from the Alexandria database"}, "ground_state": {"method": "r²SCAN+U+rVV10", "program": "dft", "energy_above_hull_meV_per_atom": 40, "magnetic_order": "antiferromagnetic"}, "notes_on_the_results": {"notes": ["The magnetic cell is twice as large as the crystal's primitive cell. That folds the bands, so the next band can be the same one, brought from another wavevector."]}, "run_times": {"this_property": ["r²SCAN+U+rVV10 single point with band energies, 6 runs (20 atoms, 100 k-points, spin-polarised): from 54 s (bands at 1 k-point) to 4.4 min (bands at 320 k-points) on 16 vCPUs (Intel Xeon), summing to 16 min.", "BoltzTraP2, band interpolation and Boltzmann transport (20 atoms, 14 bands, 574 irreducible k-points): 9 s on 4 vCPUs (AMD EPYC).", "Together these used 4.3 vCPU-hours."]}}